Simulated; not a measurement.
{"material": "AlN with In on 16.7% of the cation sites and Gd on 16.7% of the cation sites, stress-free", "wanted": "its permittivity, stiffness and piezoelectric constants", "series": ["AlN with 8 X on cation sites and 8 Gd on cation sites, in a cell of 48 formula units, stress-free: the element X changes", "AlN with 8 In on cation sites and 8 X on cation sites, in a cell of 48 formula units, stress-free: the element X changes", "AlN with n In on cation sites and n Gd on cation sites, in a cell of 48 formula units, stress-free: the number n changes"], "method": "Plane-wave PAW DFT in our DFT code, at 0 K, in a neutral periodic cell of 48 formula units, Al32In8Gd8N48, with a smooth cutoff centred at 570 eV (510 in HSE06). Structures were searched with the learned potential PET-MAD, and relaxed on the forces of r²SCAN+rVV10. The cations are in one fixed quasi-random arrangement. The cell's a and c are relaxed, and it keeps its hexagonal shape. The 4f shell of Gd is held in the core. Values in r²SCAN, PBEsol, LDA and HSE06 are each relaxed again in that functional, on its own lattice. Gaps are between the last filled and the first empty level on four k-points that include Γ, after a search for lower electronic states. Optical permittivities and Born charges are by perturbation theory, on k-points that our DFT code refines. The ions' harmonic response, the stiffness and the Berry phases are by finite differences on the k-point (¼, ¼, ¼), and in HSE06 on those four points.", "definitions": "Permittivities are relative and at fixed strain, stiffnesses are at fixed field, and piezoelectric constants are the proper ones. All are those of one domain, with no part from moving walls, hopping defects or a change of phase. Axis 3 is c, from a cation to the anion that it bonds along c, and the tensors are averaged about it. d33f = e33/C33 and e31f = e31 − e33·C13/C33 are a clamped film's, kt² = e33²/(e33² + ε₀·ε33·C33), and the sound speed is the longitudinal one at open circuit. The effective polar frequency is that at which one vibration with all the Born charges' strength would give the ions' part of the permittivity. The shifts are means along axis 3, for a field or a strain along it, and linearity is tested only there. Coordinations are Hoppe's effective ones.", "known_errors": ["Mean errors of r²SCAN+rVV10 against measurements at room temperature, with marks that were set beforehand: undoped wurtzites' stiffness, 5% on 15 values (mark 10%); undoped wurtzites' piezoelectric constants, 17% on 6 values (mark 20%); undoped wurtzites' static permittivity, 8% on 5 values (mark 15%); AlScN's stiffness, 5% on 14 values (mark 10%) and 8% on 6 changes with doping (mark 50%); AlScN's piezoelectric constants e, 10% on 11 values (mark 20%) and 22% on 2 changes with doping (mark 50%); AlScN's piezoelectric constants d, 13% on 7 values (mark 30%); d33 in wurtzite alloys other than AlScN, 57% on 4 values (mark 30%), which misses; their gain in d33, 37% on 6 changes with doping (mark 50%); AlN alloys' coupling, 36% on 7 values (mark 30%) and 65% on 2 changes with doping (mark 50%), which misses; AlN alloys' sound speed, 6% on 5 values (mark 7%) and 20% on 3 changes with doping (mark 50%); AlN alloys' static permittivity, 19% on 8 values (mark 20%); wurtzites' optical permittivity, 12% on 11 values (mark 10%) and 37% on 5 changes with doping (mark 50%), which misses.", "For AlN and its alloys alone, the sizes were off by these amounts: static permittivity −35 to +15% (9 values); constants e −13 to +24% (14 values); constants d −22 to +28% (9 values); coupling −4 to +94% (7 values); stiffness −16 to +14% (19 values); optical permittivity −6 to −3% (3 values).", "Most alloys' measured values are films' or resonators', and laboratories differ by up to about half, so that error may not all be the method's. Strained films, GaN's piezoelectric constants and hosts other than AlN, GaN and ZnO weren't checked against measurements.", "Against denser k-meshes, in three alloys, the semilocal permittivities, stiffnesses and e33 moved by 0.2% at most, and the shears' e by under 2%.", "In 8 polar cells VASP, along our DFT code's patterns of shifts, differed on average by 12.6% in the ions' part of ε33, 1.2% in e33 and 0.3% in C33.", "In 12 nitride alloys, the standard deviation between two or three quasi-random arrangements was 0 to 8% in e33, 1 to 12% in d33f and 0 to 5% in ε33."], "phases": {"wurtzite": {"static_permittivity_33": {"r²SCAN+rVV10": 11.81, "r²SCAN": 11.88, "PBEsol": 12.55, "LDA": 12.21, "HSE06": 11.65}, "static_permittivity_11": {"r²SCAN+rVV10": 9.97, "r²SCAN": 10.0, "PBEsol": 10.54, "LDA": 10.32, "HSE06": 9.74}, "optical_permittivity_33": {"r²SCAN+rVV10": 5.38, "r²SCAN": 5.35, "PBEsol": 5.9, "LDA": 5.78, "HSE06": 5.13}, "optical_permittivity_11": {"r²SCAN+rVV10": 5.24, "r²SCAN": 5.21, "PBEsol": 5.72, "LDA": 5.63, "HSE06": 4.99}, "e33_C_per_m2": {"r²SCAN+rVV10": 1.52, "r²SCAN": 1.46, "PBEsol": 1.56, "LDA": 1.62, "HSE06": 1.51}, "e31_C_per_m2": {"r²SCAN+rVV10": -0.63, "r²SCAN": -0.6, "PBEsol": -0.63, "LDA": -0.66, "HSE06": -0.61}, "e15_C_per_m2": {"r²SCAN+rVV10": -0.43, "r²SCAN": -0.4, "PBEsol": -0.43, "LDA": -0.45, "HSE06": -0.4}, "d33_pm_per_V": {"r²SCAN+rVV10": 8.4, "r²SCAN": 8.1, "PBEsol": 9.5, "LDA": 9.4, "HSE06": 8.4}, "d31_pm_per_V": {"r²SCAN+rVV10": -3.8, "r²SCAN": -3.6, "PBEsol": -4.3, "LDA": -4.3, "HSE06": -3.8}, "d15_pm_per_V": {"r²SCAN+rVV10": -5.4, "r²SCAN": -5.0, "PBEsol": -5.9, "LDA": -6.0, "HSE06": -5.0}, "d33f_pm_per_V": {"r²SCAN+rVV10": 5.38, "r²SCAN": 5.23, "PBEsol": 5.94, "LDA": 5.85, "HSE06": 5.4}, "e31f_C_per_m2": {"r²SCAN+rVV10": -1.23, "r²SCAN": -1.17, "PBEsol": -1.28, "LDA": -1.34, "HSE06": -1.21}, "thickness_coupling_kt2_percent": {"r²SCAN+rVV10": 7.2, "r²SCAN": 6.8, "PBEsol": 7.7, "LDA": 8.1, "HSE06": 7.3}, "C33_GPa": {"r²SCAN+rVV10": 282, "r²SCAN": 280, "PBEsol": 263, "LDA": 277, "HSE06": 280}, "C11_GPa": {"r²SCAN+rVV10": 281, "r²SCAN": 280, "PBEsol": 265, "LDA": 278, "HSE06": 283}, "C12_GPa": {"r²SCAN+rVV10": 130, "r²SCAN": 127, "PBEsol": 125, "LDA": 133, "HSE06": 128}, "C13_GPa": {"r²SCAN+rVV10": 112, "r²SCAN": 109, "PBEsol": 109, "LDA": 116, "HSE06": 111}, "C44_GPa": {"r²SCAN+rVV10": 78, "r²SCAN": 79, "PBEsol": 73, "LDA": 75, "HSE06": 81}, "sound_speed_along_c_km_per_s": {"r²SCAN+rVV10": 7.62, "r²SCAN": 7.6, "PBEsol": 7.39, "LDA": 7.5, "HSE06": 7.62}, "gap_eV": {"r²SCAN+rVV10": 2.55, "r²SCAN": 2.56, "PBEsol": 2.07, "LDA": 2.22, "HSE06": 3.33}, "lattice_constants_A": {"r²SCAN+rVV10": [3.294, 5.232], "r²SCAN": [3.3, 5.243], "PBEsol": [3.298, 5.233], "LDA": [3.27, 5.191], "HSE06": [3.298, 5.229]}, "what_explains_them_in_r²SCAN+rVV10": {"c_over_a": 1.588, "mean_u": 0.384, "least_and_most_buckling_of_a_column_A": [0.26, 0.77], "volume_per_cation_site_A3": 24.58, "density_g_per_cm3": 5.224, "by_element": {"Al": {"coordination": 4.0, "bond_A": 1.916, "bader_charge_e": 2.49, "born_charge_11_33_e": [2.61, 2.73], "shift_against_N_pm_per_MV_per_cm": 0.25, "shift_against_N_pm_per_percent_of_strain": 0.75}, "In": {"coordination": 4.0, "bond_A": 2.144, "bader_charge_e": 1.51, "born_charge_11_33_e": [2.7, 2.93], "shift_against_N_pm_per_MV_per_cm": 0.36, "shift_against_N_pm_per_percent_of_strain": 1.48}, "Gd": {"coordination": 4.0, "bond_A": 2.247, "bader_charge_e": 1.87, "born_charge_11_33_e": [3.18, 3.32], "shift_against_N_pm_per_MV_per_cm": 0.4, "shift_against_N_pm_per_percent_of_strain": 2.17}, "N": {"coordination": 3.5, "bond_A": 1.958, "bader_charge_e": -2.22, "born_charge_11_33_e": [-2.72, -2.86]}}, "largest_shear_stress_that_the_held_shape_leaves_GPa": 0.7, "effective_polar_frequency_11_33_per_cm": [553, 498], "ions'_part_of_the_permittivity_33": {"linear": 6.43, "between fields of ±1 MV/cm": 6.42}, "with_the_ions_clamped": {"e33_C_per_m2": -0.6, "C33_GPa": 385}, "ions'_part_of_e33_C_per_m2": {"linear": 2.12, "between strains of ±0.5%": 2.12}}}}, "changes": {"from": "AlN, stress-free", "the wurtzite phase's static permittivity along c": {"r²SCAN+rVV10": 2.66, "r²SCAN": 2.71, "PBEsol": 2.76, "LDA": 2.68, "HSE06": 2.5, "methods_agree_on_the_sign": "yes"}, "the wurtzite phase's e33, in C/m²": {"r²SCAN+rVV10": 0.01, "r²SCAN": 0.0, "PBEsol": -0.03, "LDA": -0.02, "HSE06": -0.02, "methods_agree_on_the_sign": "too close to tell"}, "the wurtzite phase's d33 with its plane clamped, in pm/V": {"r²SCAN+rVV10": 1.46, "r²SCAN": 1.42, "PBEsol": 1.46, "LDA": 1.42, "HSE06": 1.38, "methods_agree_on_the_sign": "yes"}, "the wurtzite phase's thickness coupling kt², in %": {"r²SCAN+rVV10": 0.4, "r²SCAN": 0.4, "PBEsol": 0.1, "LDA": 0.2, "HSE06": 0.2, "methods_agree_on_the_sign": "too close to tell"}, "the wurtzite phase's C33, in GPa": {"r²SCAN+rVV10": -102, "r²SCAN": -104, "PBEsol": -91, "LDA": -94, "HSE06": -101, "methods_agree_on_the_sign": "yes"}}, "r²SCAN+rVV10_structure_of_the_wurtzite_phase": {"cell_A": [[9.882, 0.0, 0.0], [0.0, 11.411, 0.0], [0.0, 0.0, 10.465]], "fractional_positions": {"Al": "0.9972 0.0166 0.9974; 0.1659 0.2438 0.9983; 0.9960 0.1583 0.2462; 0.9922 0.0128 0.5019; 0.1499 0.2509 0.5002; 0.9949 0.1687 0.7497; 0.1620 0.4097 0.7511; 0.9955 0.6763 0.2680; 0.1584 0.9333 0.2588; 0.9876 0.4955 0.5170; 0.9887 0.6689 0.7449; 0.1573 0.9268 0.7523; 0.3325 0.1687 0.2602; 0.5103 0.4007 0.2535; 0.5169 0.2476 0.4876; 0.3369 0.4897 0.0012; 0.5020 0.7492 0.9937; 0.5078 0.9236 0.2577; 0.5153 0.7531 0.5092; 0.5068 0.9137 0.7440; 0.8308 0.2408 0.9891; 0.6743 0.1557 0.2609; 0.6780 0.9967 0.5007; 0.8336 0.2476 0.5083; 0.6767 0.1582 0.7384; 0.8263 0.4098 0.7444; 0.6564 0.4995 0.9892; 0.8428 0.9223 0.2588; 0.6780 0.5016 0.5118; 0.8303 0.7509 0.5096; 0.6723 0.6702 0.7469; 0.8385 0.9211 0.7435", "In": "0.1590 0.4073 0.2477; 0.3370 0.9979 0.0076; 0.3423 0.0086 0.4936; 0.3307 0.1654 0.7419; 0.5045 0.4140 0.7417; 0.3332 0.6699 0.7604; 0.6704 0.9956 0.0022; 0.8229 0.7582 0.9988", "Gd": "0.9925 0.4882 0.9820; 0.1443 0.7633 0.0019; 0.1641 0.7624 0.4957; 0.5130 0.2546 0.0067; 0.3377 0.6680 0.2291; 0.3379 0.4889 0.4881; 0.8321 0.4072 0.2570; 0.6669 0.6683 0.2513", "N": "0.9983 0.0027 0.1852; 0.1623 0.2275 0.1842; 0.9900 0.1706 0.4347; 0.1324 0.4082 0.4508; 0.9976 0.0084 0.6857; 0.1464 0.2536 0.6830; 0.9994 0.1763 0.9354; 0.1898 0.3996 0.9345; 0.0025 0.5282 0.1923; 0.1469 0.7705 0.2315; 0.9751 0.6536 0.4501; 0.1488 0.9496 0.4349; 0.9963 0.4974 0.7053; 0.1472 0.7623 0.7173; 0.9804 0.6650 0.9182; 0.1499 0.9451 0.9299; 0.3365 0.0031 0.2191; 0.5077 0.2350 0.2240; 0.3300 0.1958 0.4426; 0.5402 0.4068 0.4339; 0.3338 0.9796 0.6974; 0.5202 0.2367 0.6719; 0.3230 0.1717 0.9447; 0.4961 0.4358 0.9377; 0.3509 0.4684 0.1875; 0.5081 0.7825 0.1690; 0.3632 0.6792 0.4435; 0.5244 0.9109 0.4397; 0.3133 0.4933 0.6965; 0.5161 0.7548 0.6904; 0.3404 0.6574 0.9741; 0.5012 0.9009 0.9233; 0.6738 0.9976 0.2100; 0.8314 0.2234 0.1757; 0.6787 0.1594 0.4443; 0.8315 0.4118 0.4733; 0.6712 0.9958 0.6852; 0.8347 0.2460 0.6892; 0.6856 0.1607 0.9165; 0.7978 0.3978 0.9292; 0.6481 0.4847 0.1693; 0.8526 0.7667 0.2024; 0.6721 0.6660 0.4664; 0.8407 0.9162 0.4456; 0.6824 0.5106 0.6907; 0.8325 0.7568 0.6922; 0.6526 0.6607 0.9334; 0.8538 0.9294 0.9248"}}, "run_times": ["one phase's search with PET-MAD, and its r²SCAN+rVV10 relaxations in our DFT code, 2 runs (96 atoms): 201 to 251 s each on 8 vCPUs (Intel Xeon).", "r²SCAN+rVV10 relaxations and responses to fields and strains, for 1 phase, in our DFT code (96 atoms): 935 s on 16 vCPUs (AMD EPYC).", "the phases relaxed again in r²SCAN, in our DFT code, with steps from PET-MAD (96 atoms): 35 s on 8 vCPUs (Intel Xeon).", "r²SCAN relaxations and responses to fields and strains, for 1 phase, in our DFT code (96 atoms): 554 s on 16 vCPUs (AMD EPYC).", "the phases relaxed again in PBEsol, in our DFT code, with steps from PET-MAD (96 atoms): 89 s on 8 vCPUs (Intel Xeon).", "PBEsol relaxations and responses to fields and strains, for 1 phase, in our DFT code (96 atoms): 744 s on 16 vCPUs (Intel Xeon).", "the phases relaxed again in LDA, in our DFT code, with steps from PET-MAD (96 atoms): 45 s on 8 vCPUs (AMD EPYC).", "LDA relaxations and responses to fields and strains, for 1 phase, in our DFT code (96 atoms): 690 s on 16 vCPUs (Intel Xeon).", "HSE06 relaxations and responses to fields and strains, for 1 phase, in our DFT code (96 atoms): 5,710 s on 16 vCPUs (Intel Xeon)."]}